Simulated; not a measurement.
{"formula": "Mg2Ni3Al9", "space_group": "C2/c", "property": "electric field gradients and quadrupole couplings", "method": {"name": "r²SCAN", "program": "our DFT code", "known_error": "In our tests on 74 crystals, 83 quadrupole couplings of various elements lay typically 10% from the measured ones, and within 25% four times in five, though small ones can be far off."}, "notes": ["The gradients are for atoms at rest. Vzz is the tensor's principal value of largest size. A coupling is the size of eQVzz/h, for the isotope's tabulated quadrupole moment Q (Stone, IAEA, INDC(NDS)-0833, 2021). A site's number counts its element's sites in the structure's order."], "caution": "Some of these results are doubtful; see the notes after them.", "values": {"sites": {"Mg": {"Vzz_1e21_V_per_m2": -0.21, "asymmetry": 0.91, "isotope": "25Mg", "quadrupole_coupling_size_MHz": 1.01, "highest_NQR_line_MHz": 0.272}, "Ni1": {"Vzz_1e21_V_per_m2": -0.69, "asymmetry": 0.65, "isotope": "61Ni", "quadrupole_coupling_size_MHz": 2.7, "highest_NQR_line_MHz": 1.44}, "Ni2": {"Vzz_1e21_V_per_m2": 0.91, "asymmetry": 0.76, "isotope": "61Ni", "quadrupole_coupling_size_MHz": 3.58, "highest_NQR_line_MHz": 1.95}, "Al1": {"Vzz_1e21_V_per_m2": -2.11, "asymmetry": 0.12, "Vzz_axis": "at 18° to its shortest bond (to Ni)", "isotope": "27Al", "quadrupole_coupling_size_MHz": 7.48, "highest_NQR_line_MHz": 2.24}, "Al2": {"Vzz_1e21_V_per_m2": 1.93, "asymmetry": 0.45, "Vzz_axis": "at 84° to its shortest bond (to Ni)", "isotope": "27Al", "quadrupole_coupling_size_MHz": 6.82, "highest_NQR_line_MHz": 1.97}, "Al3": {"Vzz_1e21_V_per_m2": 3.13, "asymmetry": 0.13, "Vzz_axis": "at 80° to its shortest bond (to Ni)", "isotope": "27Al", "quadrupole_coupling_size_MHz": 11.1, "highest_NQR_line_MHz": 3.32}, "Al4": {"Vzz_1e21_V_per_m2": -1.7, "asymmetry": 0.43, "Vzz_axis": "at 18° to its shortest bond (to Ni)", "isotope": "27Al", "quadrupole_coupling_size_MHz": 6.03, "highest_NQR_line_MHz": 1.75}, "Al5": {"Vzz_1e21_V_per_m2": 2.1, "asymmetry": 0.2, "Vzz_axis": "at 81° to its shortest bond (to Ni)", "isotope": "27Al", "quadrupole_coupling_size_MHz": 7.44, "highest_NQR_line_MHz": 2.22}}}, "structure": {"cell": {"a": 12.729, "b": 7.189, "c": 10.082, "beta": 115.28}, "sites": [["Mg", "8f", 0.176, 0.0771, 0.2479], ["Ni", "4c", 0.25, 0.25, 0], ["Ni", "8f", 0.0878, 0.2464, 0.5069], ["Al", "4e", 0, 0.3469, 0.25], ["Al", "8f", 0.0575, 0.0721, 0.9213], ["Al", "8f", 0.1015, 0.4097, 0.0539], ["Al", "8f", 0.1061, 0.3145, 0.7493], ["Al", "8f", 0.2266, 0.4127, 0.4298]], "relaxed_in": "r²SCAN", "starting_structure": "a calculated one from the Alexandria database"}, "ground_state": {"method": "r²SCAN", "program": "our DFT code", "energy_above_hull_meV_per_atom": 15, "magnetic_order": "none"}, "notes_on_the_results": {"notes": ["By Löwdin's projections, Al1's p orbital along the axis of Vzz holds 0.84 electrons, and the two across it 0.77 each on average; Al3's p orbital along the axis of Vzz holds 0.68 electrons, and the two across it 0.85 each on average; Al5's p orbital along the axis of Vzz holds 0.82 electrons, and the two across it 0.88 each on average. These counts move charge from anions to cations, so they compare only between sites with like neighbours, and to about 0.03 electron. In our tests an imbalance of under 0.2 electron followed the gradient poorly.", "The gradient at Ni1 and Ni2 is less sure than the known error says. In our repeats of gradients over 0.3 × 10²¹ V/m² that passed our other checks, our DFT code's and VASP's sizes differed by over a quarter at 17 of 48 sites of Ni and 12 of 44 of Ir, against 4% of all others.", "At Mg, Ni1 and Ni2, a coarser mesh of k-points may change the gradient by up to a quarter, or by 0.04 × 10²¹ V/m² where it is small.", "Where the asymmetry is near 1, Vzz's sign and axis say little."]}, "run_times": {"this_property": ["Our DFT code, r²SCAN single point with electric field gradients, 2 runs (28 atoms): 15 s (144 k-points) and 20 s (240 k-points) on 16 vCPUs (AMD EPYC).", "Our DFT code, r²SCAN single point (28 atoms, 240 k-points): 38 s on 16 vCPUs (AMD EPYC).", "Together these used 19 vCPU-minutes."]}}